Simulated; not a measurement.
{"formula": "Ag2AlAsSe4", "space_group": "I-4", "property": "electronic permittivity and Born charges", "method": {"name": "HSE06 perturbation theory, with the ions held, on the structure from r²SCAN+rVV10", "program": "dft", "known_error": "In our tests of HSE06 on 19 crystals without moments, the electronic permittivity was typically 2% from the measured one, and at worst 35% too low."}, "notes": ["The indices and the reflectance, at normal incidence, hold well below the gap and above the vibrations, and the polarisability is by Clausius and Mossotti's relation. A single permittivity is a mean over directions, and the single index and the reflectance follow from the mean electronic permittivity. The principal indices are listed lowest first, and the birefringence is their spread.", "Tensors have x along a and y in the plane of a and b, and a Born tensor is that of the atom at its site's listed position, with a row for each direction of the field. An element's sites are numbered in the structure's order.", "The structure's stability wasn't tested in HSE06.", "The remaining notes are on the crystal's structure and ground state.", "r²SCAN+rVV10 puts Cu's and Ag's filled d levels too high, so such a compound's gap is typically 0.6 to 1.1 eV too narrow, and can close."], "caution": "Some of these results are doubtful; see the notes after them.", "values": {"electronic_permittivity": 8.2, "refractive_index": 2.86, "principal_refractive_indices": [2.845, 2.873, 2.873], "birefringence": 0.028, "reflectance_below_the_gap": 0.233, "electronic_polarisability_Å3_per_formula_unit": 34.9, "electronic_permittivity_tensor": [[8.26, 0, 0], [0, 8.26, 0], [0, 0, 8.09]], "born_charges_e": [{"site": "Ag1", "mean": 1.21, "tensor": [[1.25, 0.11, 0], [-0.11, 1.25, 0], [0, 0, 1.13]]}, {"site": "Ag2", "mean": 1.13, "tensor": [[1.36, 0.05, 0], [-0.05, 1.36, 0], [0, 0, 0.68]]}, {"site": "Al", "mean": 2.68, "tensor": [[2.28, -1.29, 0], [1.29, 2.28, 0], [0, 0, 3.47]]}, {"site": "As", "mean": 2.98, "tensor": [[2.92, 0.01, 0], [-0.01, 2.92, 0], [0, 0, 3.1]]}, {"site": "Se", "mean": -2.0, "tensor": [[-1.52, 0.8, 0.59], [0.25, -2.38, -1.57], [0.24, -1.32, -2.09]]}]}, "structure": {"cell": {"a": 6.054, "c": 11.308}, "sites": [["Ag", "2a", 0, 0, 0], ["Ag", "2c", 0, 0.5, 0.25], ["Al", "2b", 0, 0, 0.5], ["As", "2d", 0, 0.5, 0.75], ["Se", "8g", 0.2304, 0.2342, 0.618]], "relaxed_in": "r²SCAN+rVV10", "starting_structure": "a calculated one from the Alexandria database"}, "ground_state": {"method": "r²SCAN+rVV10", "program": "dft", "energy_above_hull_meV_per_atom": 127, "magnetic_order": "none"}, "notes_on_the_results": {"notes": ["Where the gap without exact exchange is narrow or closed, as it is here, HSE06's electronic permittivity can be far off."]}, "run_times": {"this_property": ["HSE06 single point (8 atoms, 36 k-points): 30 s on 16 vCPUs (Intel Xeon).", "HSE06 DFPT permittivity and Born charges with their ground state (8 atoms, 36 k-points, further k-points of its own for the field's response): 3.0 min on 16 vCPUs (Intel Xeon).", "Together these used 56 vCPU-minutes."]}}